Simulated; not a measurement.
{"formula": "HfNbSnC", "space_group": "P6_3mc", "property": "orbital make-up of the electronic states", "method": {"name": "r²SCAN, with Löwdin's projections of the states", "program": "our DFT code", "known_error": "In our tests on 61 crystals, our DFT code and VASP agreed within 0.05 eV on a centre and 1 point on a share nine times in ten, but another choice of orbitals often changes a share by 10 to 60% of itself, and typically moves a centre by 0.1 eV, or by 0.3 for an early metal's d and 0.7 for a metal's p."}, "notes": ["Our DFT code projects the states on free atoms' orbitals, made orthogonal by Löwdin's method, and our own script averages over energy, so counts and shares are approximate.", "A shell's centre is the mean energy of the middle 80% of its filled states, over all its element's atoms, and its marks are the means around their 10% and 90% points. Its count includes its share of the bonds, so a formally empty shell has one too.", "Energies are from the Fermi level, and states are counted down to −17 eV. A shell may have gaps between its marks, so its centre is a mean and needn't be a level. Weight in a distant band can pull a mark far out, and the centre too.", "Densities of states are of both spins, and are converged to about 5%, except beside narrow peaks and in dips. Those at the Fermi level are averaged over about 0.1 eV, so beside a steep edge they take in its tail.", "The rest of the states lies in shells that aren't named, such as most elements' outer s, or in no orbital, as between the atoms. Most metals' empty p shells aren't projected on, so their neighbours' counts and shares take in part of that weight.", "These states are calculated without spin–orbit coupling, which would split Hf 5d and Sn 5p.", "The remaining notes are on the crystal's structure and ground state.", "r²SCAN puts grey tin, the reference for Sn, about 0.1 eV per atom too far below white tin, the metal (against the real difference in Mehl et al., arXiv:2010.07168). So a metal's formation energy can be about 0.1 eV too high for each Sn atom, as our fit to measured intermetallics also finds, with a wide scatter. That changes its energy above the hull only where elemental Sn is a competing phase."], "values": {"filled_shells": {"Hf 5d": {"electrons_per_atom": 3.0, "centre_eV": null, "lower_mark_eV": null, "upper_mark_eV": -0.7}, "Nb 4d": {"electrons_per_atom": 4.1, "centre_eV": -3.17, "lower_mark_eV": null, "upper_mark_eV": -0.6}, "Sn 5s": {"electrons_per_atom": 1.4, "centre_eV": -8.04, "lower_mark_eV": -10.6, "upper_mark_eV": -3.8}, "Sn 5p": {"electrons_per_atom": 2.7, "centre_eV": -3.68, "lower_mark_eV": null, "upper_mark_eV": -1.5}, "C 2p": {"electrons_per_atom": 3.2, "centre_eV": -4.36, "lower_mark_eV": -5.8, "upper_mark_eV": -3.0}}, "states_at_the_fermi_level_per_eV_per_atom": 0.57, "mean_states_per_eV_per_atom_in_ranges_from_the_fermi_level": {"−1.5 to 0 eV": 0.33, "−0.3 to 0 eV": 0.41, "0 to 0.3 eV": 0.55, "0 to 1.5 eV": 0.53}, "shares_at_the_fermi_level_percent": {"Nb 4d": 57, "Hf 5d": 24, "Sn 5p": 10, "C 2p": 4, "Sn 5s": 2, "the rest": 3}, "states_at_the_fermi_level_per_eV_per_atom_of_its_element": {"Hf 5d": 0.55, "Nb 4d": 1.3, "Sn 5s": 0.042, "Sn 5p": 0.23, "C 2p": 0.083}}, "structure": {"cell": {"a": 3.262, "c": 14.294}, "sites": [["Hf", "2b", "1/3", "2/3", 0], ["Nb", "2b", "1/3", "2/3", 0.3295], ["Sn", "2b", "1/3", "2/3", 0.6687], ["C", "2a", 0, 0, 0.4136]], "relaxed_in": "r²SCAN", "starting_structure": "a calculated one from the Open Quantum Materials Database"}, "ground_state": {"method": "r²SCAN", "program": "our DFT code", "energy_above_hull_meV_per_atom": 18, "magnetic_order": "none"}, "notes_on_the_results": {"notes": ["Part of Hf 5d lies far down, among the s bands, which pull its lower mark down to −8.9 eV, and can pull its centre too, which comes out at −3.45 eV, so neither is given as a value.", "Part of Nb 4d lies far down, among the s bands, which pull its lower mark down to −7.7 eV, so that isn't given as a value.", "Part of Sn 5p lies far down, among the s bands, which pull its lower mark down to −8.0 eV, so that isn't given as a value.", "Within 1.5 eV of the Fermi level the density of states, per eV and atom and averaged over about 0.1 eV, is highest (0.72) at +0.95 eV. Within 1.5 eV of the Fermi level it is lowest (0.22) at the lower end of that range."]}, "run_times": {"this_property": ["Our DFT code, r²SCAN single point with density of states (8 atoms, 507 k-points, 2,645-point k-mesh for the density of states): 1.8 min on 4 vCPUs (Intel Xeon)."]}}